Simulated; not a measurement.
{"formula": "Ba2LuOsO6", "space_group": "Fm-3m", "property": "electric field gradients and quadrupole couplings", "method": {"name": "r²SCAN", "program": "dft", "known_error": "In our tests on 74 crystals, none a known magnet or with a U, 83 quadrupole couplings lay typically 10% from the measured ones, but small ones can be far off, and in four salts with nearly degenerate d orbitals Fe's Mössbauer splittings were mostly 1.6 to 3 times too large."}, "notes": ["The gradients are for atoms at rest. Vzz is the tensor's principal value of largest size. A coupling is the size of eQVzz/h, for the isotope's tabulated quadrupole moment Q (Stone, IAEA, INDC(NDS)-0833, 2021).", "Spin–orbit coupling is left out, which can move the gradients at and beside Lu and Os. In our tests it moved some heavy elements' by next to nothing, and Bi's in Bi₂Se₃ by over half.", "The gradients are those of the magnetic state, whose order, uneven filling of the orbitals or slight distortion can give a site a gradient or an asymmetry that the structure's symmetry forbids. Where it makes a site's atoms differ, the largest is given. An NQR line leaves out the hyperfine field of that order, which would split it.", "The remaining notes are on the crystal's structure and ground state.", "The magnetic orders were compared without spin–orbit coupling, which is strong on Os, and can change which is lowest.", "r²SCAN can choose the wrong magnetic order, or give one to a crystal that really has none."], "caution": "The crystal's structure or ground state is in some doubt; see the notes after the results.", "structure": {"cell": {"a": 8.3}, "sites": [["Ba", "8c", 0.25, 0.25, 0.25], ["Lu", "4a", 0, 0, 0], ["Os", "4b", 0.5, 0.5, 0.5], ["O", "24e", 0.2629, 0, 0]], "relaxed_in": "r²SCAN", "starting_structure": "a calculated one from the Alexandria database"}, "values": {"sites": {"Ba": {"Vzz_1e21_V_per_m2": 0.14, "asymmetry": 0.0, "isotope": "137Ba", "quadrupole_coupling_size_MHz": 0.801, "highest_NQR_line_MHz": 0.4}, "Lu": {"Vzz_1e21_V_per_m2": -0.59, "asymmetry": 0.0, "isotope": "175Lu", "quadrupole_coupling_size_MHz": 49.4, "highest_NQR_line_MHz": 10.6}, "Os": {"Vzz_1e21_V_per_m2": null}, "O": {"Vzz_1e21_V_per_m2": 5.53, "asymmetry": 0.04, "Vzz_axis": "along ⟨100⟩ (along its bonds to Lu and Os)", "isotope": "17O", "quadrupole_coupling_size_MHz": 3.42, "highest_NQR_line_MHz": 1.03}}}, "ground_state": {"method": "r²SCAN", "program": "dft", "energy_above_hull_meV_per_atom": 0, "magnetic_order": "antiferromagnetic"}, "notes_on_the_results": {"notes": ["In 10²¹ V/m², Vzz comes out as −0.19 (asymmetry 0.00) at Os. That isn't given as a value, since this run lacks the harder PAW data that we use for that element.", "Among the atoms of O, Vzz lies along 3 different directions.", "By Löwdin's projections, O's p orbital along the axis of Vzz holds 1.57 electrons, and the two across it 1.70 each on average. These counts move charge from anions to cations, so they compare only between sites with like neighbours, and to about 0.03 electron. In our tests an imbalance of under 0.2 electron followed the gradient poorly.", "The remaining notes are on the crystal's structure and ground state.", "Without a U, the gap in r²SCAN of a compound with moments on an open d shell can be several times too narrow."]}, "run_times": {"this_property": ["r²SCAN single point with electric field gradients (20 atoms, 150 k-points, spin-polarised): 21 s on 16 vCPUs (Intel Xeon).", "r²SCAN single point (20 atoms, 150 k-points, spin-polarised): 39 s on 16 vCPUs (Intel Xeon).", "Together these used 16 vCPU-minutes."]}}